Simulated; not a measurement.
{"formula": "Ba(ClO3)2·H2O", "space_group": "C2/c", "property": "effective masses", "method": {"name": "r²SCAN without spin–orbit coupling or phonons, as the bare bands' conductivity masses, averaged over each edge's carriers at 300 K", "program": "The DFT code and BoltzTraP2 26.3.1", "known_error": "We have no test on bands as narrow as its holes', whose masses depend strongly on the functional, and whose real carriers often hop as small polarons, while in our tests the electrons' masses of 12 semiconductors were 8% off HSE06's."}, "notes": ["A carrier's mass is the harmonic mean over directions.", "The distance to the next band is the least at one k-point, among the states within 0.1 eV of the edge.", "Values are capped at 50 mₑ. A heavier mass is only rough, and the interpolation's noise can make it far too light.", "Coordinates of k are in the reciprocal axes of the conventional cell.", "The remaining notes are on the crystal's structure and ground state.", "The gap in r²SCAN is typically 20 to 30% too narrow, by our tests."], "caution": "Some of these results are doubtful; see the notes after them.", "structure": {"cell": {"a": 12.572, "b": 7.858, "c": 8.922, "beta": 131.6}, "sites": [["Ba", "4e", 0, 0.1441, 0.25], ["H", "8f", 0.0419, 0.2715, 0.8651], ["Cl", "8f", 0.1953, 0.4755, 0.6928], ["O", "4e", 0, 0.8008, 0.25], ["O", "8f", 0.1153, 0.3605, 0.1191], ["O", "8f", 0.1523, 0.0174, 0.6364], ["O", "8f", 0.191, 0.4106, 0.5306]], "relaxed_in": "r²SCAN", "starting_structure": "a measured one from the Crystallography Open Database"}, "values": {"electron_mass_mₑ": 2.6, "electron_masses_by_direction_mₑ": {"at 2° from the normal to the ab plane": 1.4, "at 2° from a": 2.6, "along b": 19}, "electron_density_of_states_mass_mₑ": 6.1, "effective_density_of_conduction_states_at_300_K_per_cm3": 3.8e+20, "conduction_bottom_at": "zone-boundary point k = (0.5, 0.5, 0)", "distance_to_the_next_conduction_band_eV": 0.0, "hole_mass_mₑ": 6.0, "hole_masses_by_direction_mₑ": {"along a": 2.6, "along b": 8.8, "normal to the ab plane": "over 50"}, "hole_density_of_states_mass_mₑ": 12, "effective_density_of_valence_states_at_300_K_per_cm3": 1.1e+21, "valence_top_at": "near k = (0.91, 0, −0.36)", "distance_to_the_next_valence_band_eV": 0.0}, "ground_state": {"method": "r²SCAN", "program": "dft", "energy_above_hull_meV_per_atom": 97, "magnetic_order": "none"}, "notes_on_the_results": {"notes": ["Holes, whose edge lies at a point near k = (0.91, 0, −0.36): 2.63 mₑ along a, 8.82 along b and 120 normal to the ab plane, with a harmonic mean of 5.98. Their density-of-states mass, with all bands and valleys, is 12.2 mₑ. At the edge's own wavevector, the next band lies 0.01 eV lower. Among the states within 0.1 eV of the edge, that vertical distance falls to zero.", "HSE06 puts the valence top at zone-boundary point k = (1, 0, 0), so the holes' masses may differ from these."]}, "run_times": {"this_property": ["r²SCAN single point with band energies, 5 runs (24 atoms, 3×3×3 k-mesh): from 8 s (bands at 55 k-points) to 84 s (bands at 260 k-points) on 16 vCPUs (AMD EPYC), summing to 2.7 min.", "r²SCAN single point with band energies, 2 runs (24 atoms, 3×3×3 k-mesh): 8 s (bands at 1 k-point) and 14 s (bands at 14 k-points) on 4 vCPUs (AMD EPYC).", "BoltzTraP2, band interpolation and Boltzmann transport (24 atoms, 9 bands, 587 irreducible k-points): 26 s on 4 vCPUs (AMD EPYC).", "Together these used 46 vCPU-minutes."]}}